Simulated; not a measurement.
{"material": "amorphous Sb₅₇Se₄₃", "nominal_atomic_percent": {"Sb": 57.0, "Se": 43.0}, "how_its_cells_were_made": "A learned potential (a NEP) cooled 6 melts of about 100 atoms (starting temperature 1200 K) at 0.7 to 2.1 K/ps, under 0.3 GPa, and another, PET-MAD, annealed them. VASP, in r²SCAN+rVV10 without spin, then relaxed each glass's atoms and volume at 0 K. The melts were cooled under a load, which was chosen to bring six trial glasses near their measured densities. So fast a quench leaves more disorder than a real glass has, and the composition may really crystallise or unmix.", "cell": "Number 4 of 6. One cell's values scatter about the glass's.", "atoms_in_the_cell": {"Sb": 58, "Se": 44}, "structure": {"method": "A learned potential's quench, last relaxed in r²SCAN+rVV10 by our DFT code.", "cubic_cell_side_angstrom": 14.636, "positions_angstrom": {"Sb": [[1.72, 14.25, 7.83], [5.37, 11.78, 6.59], [7.25, 12.9, 2.78], [10.89, 9.06, 11.35], [11.13, 2.97, 5.82], [0.36, 0.3, 4.63], [13.58, 6.32, 6.58], [4.33, 11.58, 9.25], [4.31, 6.79, 7.7], [8.37, 6.66, 6.84], [12.89, 10.46, 14.46], [8.58, 10.44, 14.24], [9.03, 5.36, 11.28], [2.16, 4.36, 4.25], [3.84, 4.68, 10.53], [6.1, 8.22, 5.94], [5.96, 3.35, 9.07], [7.36, 4.38, 5.33], [9.45, 11.94, 9.88], [6.13, 14.61, 6.54], [1.42, 13.66, 10.63], [6.09, 10.13, 1.09], [13.23, 1.79, 8.65], [10.84, 11.73, 3.51], [5.58, 7.67, 14.22], [10.93, 14.05, 5.21], [4.03, 2.9, 14.06], [2.84, 12.1, 5.19], [11.0, 9.58, 7.02], [9.83, 4.17, 3.49], [4.59, 11.65, 13.76], [8.66, 1.27, 10.19], [12.51, 0.88, 3.28], [8.46, 7.94, 12.5], [9.81, 1.87, 1.71], [1.93, 8.75, 14.31], [0.99, 5.09, 1.64], [2.65, 9.5, 8.31], [13.26, 14.49, 10.85], [5.87, 2.35, 2.84], [14.35, 11.29, 10.68], [12.7, 3.78, 13.35], [3.4, 9.82, 3.34], [1.31, 3.63, 13.2], [14.05, 6.31, 10.63], [0.82, 14.59, 0.02], [10.37, 6.75, 0.22], [12.81, 0.84, 13.54], [1.36, 2.58, 8.05], [0.83, 8.7, 4.18], [13.32, 13.34, 1.52], [6.33, 9.55, 10.42], [3.93, 0.1, 2.9], [7.88, 8.01, 2.83], [7.45, 14.27, 13.52], [11.87, 6.01, 2.86], [8.58, 0.56, 3.99], [4.72, 0.81, 8.94]], "Se": [[1.5, 6.06, 12.39], [11.45, 5.05, 7.37], [1.07, 10.81, 6.68], [0.16, 3.25, 5.63], [11.52, 11.79, 8.3], [4.05, 1.2, 5.4], [8.07, 5.95, 1.25], [5.1, 13.98, 0.28], [0.37, 11.58, 13.19], [8.44, 11.13, 4.31], [13.14, 3.82, 10.79], [7.38, 2.19, 0.66], [10.01, 3.96, 13.32], [3.99, 8.85, 12.5], [10.93, 6.69, 10.1], [1.31, 9.17, 10.49], [4.97, 4.33, 6.8], [8.11, 10.11, 8.56], [9.7, 7.49, 4.74], [5.31, 4.7, 12.69], [8.79, 2.7, 6.96], [8.58, 13.98, 8.44], [10.23, 9.16, 1.4], [5.79, 6.65, 3.91], [9.86, 14.6, 12.01], [2.49, 2.47, 11.08], [6.08, 6.96, 9.65], [0.14, 12.52, 3.52], [6.16, 0.97, 11.18], [12.37, 10.24, 4.94], [0.07, 7.54, 1.88], [6.86, 12.0, 12.21], [11.28, 11.73, 13.03], [9.0, 12.96, 0.81], [13.8, 14.21, 7.05], [1.78, 1.5, 2.09], [4.43, 4.18, 1.67], [3.43, 7.2, 1.11], [12.74, 8.21, 13.01], [2.35, 10.94, 1.21], [2.25, 6.76, 5.25], [13.15, 8.49, 8.02], [0.73, 5.73, 8.43], [13.29, 3.95, 1.98]]}}, "density": {"method": "The volume that VASP's r²SCAN+rVV10 gave after the learned potential's quench.", "known_error": "It was about 4% under the measured density in 32 chalcogenide glasses and films.", "g_per_cm3": 5.58}, "thermal_conductivity": {"method": "Calculated by the harmonic theory of Allen and Feldman, in r²SCAN+rVV10 without spin, by our plane-wave PAW DFT code. That relaxed the cell's atoms again at its volume, to 0.003 eV/Å, and found its force constants by perturbation theory, at 300 eV and Γ. They were interpolated to 4×4×4 wavevectors, with the long-ranged forces of the Born charges. A mode's diffusivity sums its couplings to the others by the heat flux, and we gave that sum's delta function a Gaussian's standard deviation of 0.31 meV, which is four spacings of the lower half of the modes. The modes have Bose–Einstein statistics, and the structure is frozen at every temperature. Anharmonicity, the long free paths of sound waves, any electrons' heat and a film's interfaces are left out.", "known_error": "It usually reads low, and it failed its check on changes. For about 35 chalcogenide glasses and films at room temperature, it gave a median of about 0.75 of the measured value, and 0.6 to 1.15 for eight in ten. Most bulk selenides read about 0.7, as did Ge₂Sb₂Te₅, the best-measured film, while one laboratory's films and two Te-rich glasses mostly read high. It followed the changes among bulk Ge–Ga–Se glasses, but among like tellurides it did worse than assuming none. Other temperatures are unchecked, and many such glasses soften or crystallise below 600 K.", "at_300_k_w_per_m_k": 0.17, "along_x_y_and_z_at_300_k_w_per_m_k": [0.156, 0.168, 0.187], "by_temperature_w_per_m_k": {"100 K": 0.156, "150 K": 0.164, "200 K": 0.168, "250 K": 0.169, "300 K": 0.17, "400 K": 0.171, "500 K": 0.172, "600 K": 0.172}}, "dielectric_response": {"method": "Perturbation theory in r²SCAN+rVV10 by our DFT code, on one shifted k-point, with the ions' part from the harmonic modes at Γ. One soft mode can dominate that part in a cell.", "known_error": "These weren't checked against measurements, and defect levels in a quenched cell's gap can inflate them. In 99 chalcogenide cells the electronic constant was a median 6% above that of a method in VASP, and the static one 9%. In this cell, the program warned that the k-points may be too few for this response.", "electronic_dielectric_constant": 17.7, "static_dielectric_constant": 40.0, "mean_born_charges_e": {"Sb": 1.94, "Se": -2.56}}, "notes_on_the_results": {"remarks": ["1 of the 6 melts showed Bragg peaks at first, and ended amorphous only when cooled again, faster."]}, "run_times": ["r²SCAN+rVV10 relaxation, perturbation theory with a field and Allen–Feldman sums in our DFT code (102 atoms): 1,169 s on 16 vCPUs (AMD EPYC)."]}